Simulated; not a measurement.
{"formula": "Sr2PaNpS6", "space_group": "P2_1/c", "property": "magnetic ordering temperature, exchange couplings and magnons", "method": {"name": "r²SCAN linear response, with a classical Monte Carlo", "program": "The DFT code and UppASD 6.0.2", "known_error": "Our tests had too few crystals with such spins to give its error."}, "notes": ["These values belong to the calculated collinear order, which may well not be the real one, and another order would have others.", "The spins are turned slightly, with all the electrons free to relax, and the energy is mapped on E = −Σ J e·e over pairs of unit vectors, so a positive J favours parallel spins.", "The response is on a k-mesh of 60 points, with 212 empty bands and a smearing of 0.05 eV.", "The Curie–Weiss temperature is much rougher than an ordering temperature, and can have the wrong sign where couplings compete.", "With the same couplings, quantum spins S would have mean-field and Curie–Weiss temperatures (S + 1)/S times as large as these classical ones.", "The remaining notes are on the crystal's structure and ground state.", "Few compounds of Pa have been made, so a missing competing phase is likelier than usual.", "A partly filled 5f shell has several states in r²SCAN, and a calculation can end in one that is up to 0.1 eV per atom above the lowest, with another gap and another ranking of the magnetic orders.", "The ground state's moments on neptunium are the spins alone, without the orbital moments that spin–orbit coupling brings. The real moments on neptunium, and their order, may be quite different, or they may vanish.", "r²SCAN puts the filled 5f levels of neptunium too high and the empty ones too low, so the real gap may be much wider than r²SCAN's.", "The ground state's two gaps alone don't show whether spin–orbit coupling has inverted the bands.", "With spin–orbit coupling a gap in r²SCAN+rVV10 is usually too narrow, unless the bands are inverted, so it needn't be nearer the real one than the gap without.", "r²SCAN+rVV10 can choose the wrong magnetic order, or give one to a crystal that really has none."], "caution": "Some of these results are doubtful; see the notes after them.", "structure": {"cell": {"a": 6.943, "b": 7.504, "c": 12.284, "beta": 124.12}, "sites": [["Sr", "4e", 0.2803, 0.0821, 0.7524], ["Pa", "2a", 0, 0, 0], ["Np", "2d", 0.5, 0, 0.5], ["S", "4e", 0.1209, 0.0449, 0.2437], ["S", "4e", 0.2467, 0.7006, 0.0673], ["S", "4e", 0.3679, 0.1859, 0.0599]], "relaxed_in": "r²SCAN+rVV10", "starting_structure": "a calculated one from the Alexandria database"}, "values": {"curie_temperature_K": null}, "ground_state": {"method": "r²SCAN+rVV10", "program": "dft", "energy_above_hull_meV_per_atom": 5, "magnetic_order": "ferromagnetic", "kind_of_order_is_decided_in_this_method": false}, "notes_on_the_results": {"notes": ["Because of the f moments of Np, none of the figures below is given as a value.", "In this calculation it is an insulator. Its spins are Np 3.99 μB, with what they induce around them. The moment on Pa (0.11 μB) counts as induced, and not as a spin. Spin–orbit coupling is left out, and the functional describes the f moments of Np badly, so what follows may be far from the truth.", "The chief couplings in meV, each with the first atom's number of such neighbours: Np–Np +0.20 (2 at 6.94 Å), +0.17 (4 at 7.20 Å), +0.23 (4 at 7.22 Å), +0.33 (2 at 7.50 Å), +0.20 (2 at 10.17 Å), +0.20 (4 at 10.22 Å).", "All of one atom's couplings add up to: Np +3.30 meV. The model fades them out between 7 and 14 Å, and each sum is of the faded ones, though the chief couplings are given whole.", "In the model this order is stable against every small turn, so no spiral, canting or other order lies lower.", "In a classical Monte Carlo (UppASD) it orders at 11 K, against 13 K in mean field. The order's stiffness depends on distant couplings, which fade out of the model between 7 and 14 Å, so the Monte Carlo's figure is rough. The Curie–Weiss temperature is +13 K for these classical spins.", "Magnons, by UppASD's linear spin-wave theory without anisotropy: their band is 2.1 meV wide, and the stiffness D of ħω = Dq² is 17 meV Å², the geometric mean of three principal values that run from 14 to 21. That is an exchange stiffness A of 0.10 pJ/m. But the long waves depend too much on distant couplings for that to be given as a value.", "In our tests this response put near neighbours' couplings up to about 4 meV too far in favour of the order that it started from. With couplings as weak as these, that can decide whether the order is stable, and raise its temperature and its magnons' energies and speeds.", "The remaining notes are on the crystal's structure and ground state.", "The magnetic order is undecided, since the states that were compared may fill their orbitals differently."]}, "run_times": {"this_property": ["r²SCAN single point (20 atoms, 36 k-points, spin-polarised, light settings): 25 s on 16 vCPUs (AMD EPYC).", "r²SCAN single point with exchange couplings (20 atoms, 60 k-points, spin-polarised): 29 min on 16 vCPUs (Intel Xeon).", "UppASD, classical Heisenberg Monte Carlo temperature scan with the model's ground state and spin waves (2 spins and 44 couplings per cell, supercells of some thousands of spins): 17 s on 16 vCPUs (AMD EPYC).", "Together these used 8.0 vCPU-hours."]}}